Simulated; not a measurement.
{"defect": "interstitial O", "place": "0.6 Å into the Ge from interface 2, the lower (001) face of Ge under Al₂O₃", "stack": "Al₂O₃ on Ge(001)", "series": ["interstitial O in a stack of Al₂O₃ on Ge(001), by its depth at interface 2, the lower (001) face of Ge under Al₂O₃"], "model": "The clean cell has 242 atoms and is 11.4 × 11.4 Å in the plane. It repeats 17 Å of Ge and 13 Å of amorphous Al₂O₃, with no vacuum. The cell is a periodic stack of 17 Å of Ge(001), at its own r²SCAN lattice in the plane, and 13 Å of amorphous Al₂O₃, of about 3.1 g/cm³. The channel's two faces have 25 Ge–O and 4 Ge–H bonds, and 2 Ge–Ge between their own atoms. The film has just enough oxygen to close every shell. The learned potentials NEP89 and PET-MAD melted the film and cooled it over about 140 ps, with restraints that kept the faces' chosen bonds, the layers and a small dipole, and kept it from crystallising. It was chosen from several such quenches for a clean gap and a weak field in the channel, in r²SCAN. r²SCAN made and undid 12 defects in it, to let it settle, and relaxed its atoms and its period. A real interface has many local structures, and this is only one model. ", "method": "Plane-wave PAW DFT in our DFT code, with waves that fade out about a cutoff of 510 eV and end at 561, the one k-point (¼, ¼, ¼) and 0.01 eV of Gaussian smearing. The meta-GGA r²SCAN and the screened hybrid HSE06 each relaxed all the atoms, at a fixed lattice. The learned potential PET-MAD, which knows no charge, relaxed 82 starts near this site and proposed 32 forms. Rough neutral single points, and then the relaxed states' orbitals, suggested which charges could be stable with the Fermi level between about -1.6 and 2.5 eV on HSE06's scale below. No charge past ±4 was tried, nor past ±2 in a cell that differs from the clean one only by an O atom or an added H. r²SCAN relaxed the likeliest forms, and some that were built by rule, with the charge +1, 0, −1 or −2. In each charge that it held, it also relaxed any new form among the lowest two that another learned potential found from those forms and 32 or more distortions. That search had two rounds, whose starts and forms are counted together, repeats included. The second had more and other distortions, and handed up to twice as many forms to r²SCAN. HSE06 relaxed the lowest of them and further starts, with the charge +1, 0, −1 or −2. Each charge's lowest state was then solved again, in every functional, with a free spin and a search for lower electronic states. A charge counts only if it stays at the defect. Its periodic images are removed by this study's own solution of Komsa and Pasquarello's model, with a Gaussian charge and a fitted dipole between layers of calculated permittivity, lined up at the far atoms. As a check, HSE06 relaxed each state again in a cell of twice the area, without that search. A layer's band edges are calculated apart, in the same functional on a k-mesh, and lined up by the potential at its inner atoms. They are the bulk material's, and lack a thin layer's confinement, though a monolayer's are those of the lone sheet. A crystal's have r²SCAN's shift from spin–orbit coupling, which nothing else has, and a glass's lie in the tails of its bands. No energy has vibrations or temperature.", "known_errors": "Against 10 measured levels of dangling bonds at Si and SiC under SiO₂, HSE06 was 0.58 eV off on average (28% of the gap). That failed our check, as it did no better between like cases than predicting no change. On Si its +1/0 levels were on average 0.31 eV too low (28%), and its 0/−1 levels 0.13 eV too high (12%). On SiC those of a C adatom over a second-layer C, which may not be the measured centre, were 2.01 eV too high (62%). Against 46 measured levels of main-group defects in bulk crystals, placed in the middle of such stacks' channels, HSE06 gave a value for 43, and was 0.13 eV off on average (7% of the gap). That missed our marks, but beat predicting no change between like cases. Against 24 measured levels of transition metals placed likewise, HSE06 was 0.18 eV off on average (13% of the gap). That passed our check. Against 9 measured levels in insulators, which are less surely assigned, HSE06 gave a value for 7, and was 0.54 eV off on average (8% of the insulator's calculated gap), mostly too low. That missed our marks, but beat predicting no change between like cases. Against 36 measured valence offsets at insulators, HSE06 was 0.73 eV off on average (36% of their size), mostly too low. That missed our marks, but beat predicting no change between like cases. HSE06's isotropic hyperfine couplings were a median of 22% from 9 measured ones. That missed our marks, but beat predicting no change between like cases. This stack's HSE06 barrier for holes from Ge into amorphous Al₂O₃, as a mean over its interfaces, is 0.90 eV (28%) under one laboratory's measurement. A 4×4 k-mesh moved r²SCAN's formation energies of seven defects by up to 0.03 eV (about 1%) in a stack on Si that is 12 Å wide, and a Si vacancy's by 0.18 eV (about 5%) in one of 11 Å. The search for forms had one round unless the method says two, and it can miss a lower one, above all in a glass. After one round, a harder search put some charge over 0.1 eV lower in r²SCAN in 18 of 70 random defects, by 0.55 eV on average (19% of those formation energies) and up to 1.3. After two, a third round did so in 8 of 50 others, by 0.47 eV on average (23% of those formation energies) and up to 1.0. A state with fewer than two unpaired electrons had our DFT code's light search for lower electronic states, and its standard one lowered none of 180 such states. In 139 defects, VASP's r²SCAN levels on the same structures differed by 0.02 eV on average (0.8% of the first layer's HSE06 gap).", "notes": ["A cell of twice the area moves HSE06's energy of charge 0 by +0.22 eV, so the values aren't converged to better than that.", "At a level outside the gap of Ge, one of the two charges would in time give its carrier to those bands. It stays at the defect here, since this thin cell's gap is wider or its own atoms hold it."], "conventions": "Edges, levels and orbitals count from each functional's own valence edge of Ge, where that layer comes nearest to the defect. A formation energy has the Fermi level there, and exchanges atoms with O₂ molecules. Atoms keep their numbers in the clean stack. The near atoms' places count from the defect's centre, with z across the layers. Each is at its periodic image nearest that, so a bond may cross the cell's edge. An IAO charge is an atom's charge in our DFT code's intrinsic atomic orbitals. A distortion includes any shift of whole layers against each other, which so small a cell can exaggerate.", "band_edges_eV": {"HSE06": {"Ge": {"valence": 0.0, "conduction": 0.67}, "amorphous Al₂O₃": {"valence": -2.26, "conduction": 3.18}}, "HISS": {"Ge": {"valence": 0.0, "conduction": 0.93}, "amorphous Al₂O₃": {"valence": -2.7, "conduction": 3.81}}, "TASK": {"Ge": {"valence": 0.0, "conduction": 0.73}, "amorphous Al₂O₃": {"valence": -1.77, "conduction": 4.34}}, "r²SCAN": {"Ge": {"valence": 0.0, "conduction": 0.26}, "amorphous Al₂O₃": {"valence": -1.65, "conduction": 2.73}}, "G₀W₀ from HSE06, in the bulk crystal, on HSE06's scale, with no like correction to the defect's levels": {"known_error": "G₀W₀'s edges aren't shown to be better than the hybrids'.", "Ge": {"valence": -0.51, "conduction": 0.27}}}, "lowest held charges as the Fermi level rises through the gap of Ge": {"HSE06": ["0"], "HISS": ["0"], "TASK": ["0", "−2"], "r²SCAN": ["0"]}, "charge_transition_levels": [{"charges": "0/−2", "eV": {"HSE06": 0.74, "HISS": 1.0, "TASK": 0.71, "r²SCAN": 0.48}, "against Ge": {"over the conduction edge": ["HSE06", "HISS", "r²SCAN"], "in the gap": ["TASK"]}, "in_HSE06": {"both_charges_can_be_the_lowest": true, "mass_weighted_distortion_angstrom_root_u": 12.0, "note": "The two charges differ in their bonds, so the distortion and any relaxation energy include that rebonding, which may have a barrier.", "from the edges of Ge, eV": {"over_valence": 0.74, "under_conduction": -0.07}, "from the edges of amorphous Al₂O₃, eV": {"over_valence": 2.99, "under_conduction": 2.45}, "eV in a cell of twice the area": 0.64}}], "charge_states": [{"charge": "0", "formation_energy_eV": {"HSE06": -2.21, "HISS": -2.44, "r²SCAN": -2.39}, "in_HSE06": {"net_spin_moment_mu_B": 0, "atoms": [{"atom": "O243", "bonds_angstrom": {"Ge2": 1.737, "Ge13": 1.789}, "bond_angles_degrees": [136.5], "iao_charge": -0.8}, {"atom": "Ge2", "bonds_angstrom": {"O243": 1.737, "O112": 1.778, "O108": 1.814, "Ge12": 2.43}, "bond_angles_degrees": [86.0, 101.2, 110.6, 114.6, 114.7, 126.8], "iao_charge": 1.22, "iao_charge_in_the_clean_stack": 0.89}, {"atom": "Ge13", "bonds_angstrom": {"O243": 1.789, "Ge21": 2.422, "Ge5": 2.442, "Ge18": 2.483}, "bond_angles_degrees": [96.2, 107.6, 108.5, 111.3, 115.7, 117.4], "iao_charge": 0.41, "iao_charge_in_the_clean_stack": -0.1}], "new_bonds_angstrom": {"Ge2–O243": 1.74, "Ge13–O243": 1.79, "O112–Al183": 2.03}, "broken_bonds_angstrom": {"Ge2–Ge13": 3.28}, "largest_move_of_a_host_atom_angstrom": {"within 5 Å": 1.14, "beyond": 0.35}, "included_correction_for_periodic_images_eV": 0.0, "near_atoms_angstrom": {"O243": [0.0, 0.0, 0.0], "Ge2": [-1.56, 0.65, -0.41], "Ge13": [0.71, -0.94, 1.35], "O112": [-1.31, 1.13, -2.1], "O108": [-2.74, -0.57, -1.06], "Ge5": [2.03, -2.45, -0.04], "Ge21": [1.91, 0.62, 2.77], "Ge12": [-2.59, 1.98, 1.34], "Al239": [-0.33, 2.64, -2.39], "Ge18": [-0.91, -2.19, 2.76], "O110": [0.79, -3.46, -0.81], "O115": [3.11, -1.66, -1.14], "O117": [1.37, 3.09, -1.71], "Ge7": [1.83, 3.54, 0.03], "O166": [-0.79, -1.24, -3.76], "Ge1": [-3.58, -1.91, -0.14], "Ge16": [3.3, 2.03, 1.35]}}, "change of HSE06's formation energy in a cell of twice the area, eV": 0.22, "higher_forms_without_the_electronic_search": {"HSE06": [{"eV_higher": 0.05, "net_spin_moment_mu_B": 0, "new_bonds_angstrom": {"Ge2–O243": 1.74, "Ge13–O243": 1.78, "O112–Al183": 2.02, "O166–Al183": 1.92}, "broken_bonds_angstrom": {"Ge2–Ge13": 3.3, "O137–Al183": 2.89}}], "r²SCAN": [{"eV_higher": 0.05, "net_spin_moment_mu_B": 0, "new_bonds_angstrom": {"Ge2–O243": 1.74, "Ge13–O243": 1.79}, "broken_bonds_angstrom": {"Ge2–Ge13": 3.29}}]}}, {"charge": "−2", "formation_energy_eV": {"HSE06": -0.74, "HISS": -0.43, "r²SCAN": -1.43}, "in_HSE06": {"net_spin_moment_mu_B": 0, "atoms": [{"atom": "O243", "bonds_angstrom": {"Ge7": 1.851, "Ge2": 1.907, "Al239": 2.0}, "bond_angles_degrees": [94.0, 94.0, 159.0], "iao_charge": -0.86}, {"atom": "Ge7", "bonds_angstrom": {"O117": 1.804, "O243": 1.851, "Ge15": 2.436, "Ge16": 2.464}, "bond_angles_degrees": [80.4, 102.3, 109.5, 114.0, 115.5, 126.0], "iao_charge": 0.92, "iao_charge_in_the_clean_stack": 0.84}, {"atom": "O109", "bonds_angstrom": {"Ge8": 1.762, "Al148": 1.908}, "bond_angles_degrees": [132.0], "iao_charge": -0.84, "iao_charge_in_the_clean_stack": -0.77}], "new_bonds_angstrom": {"Ge2–O243": 1.91, "Ge7–O243": 1.85, "O112–Al183": 1.88, "Al239–O243": 2.0}, "broken_bonds_angstrom": {"Ge7–O109": 2.38}, "largest_move_of_a_host_atom_angstrom": {"within 5 Å": 1.15, "beyond": 0.22}, "included_correction_for_periodic_images_eV": 0.22, "near_atoms_angstrom": {"Ge2": [-1.2, 0.58, -0.27], "Ge13": [0.32, -0.87, 1.11], "O243": [0.32, 1.71, -0.43], "O112": [-1.34, 0.97, -2.05], "O108": [-2.74, -0.54, -0.92], "Ge5": [1.87, -2.37, -0.08], "Ge21": [1.73, 0.55, 2.59], "Al239": [-0.25, 2.47, -2.19], "Ge12": [-2.56, 1.91, 1.27], "Ge7": [1.48, 3.11, -0.06], "O115": [2.96, -1.63, -1.2], "Ge18": [-0.97, -2.24, 2.72], "O110": [0.73, -3.5, -0.85], "O117": [1.45, 3.21, -1.86], "Ge16": [3.22, 2.0, 1.3], "O166": [-0.69, -1.3, -3.74], "Ge1": [-3.56, -1.91, -0.14], "Ge15": [0.29, 4.88, 1.11], "Al148": [2.51, 4.47, -2.53], "O109": [2.88, 4.92, -0.71], "Ge8": [4.2, -5.52, 0.03]}}, "change of HSE06's formation energy in a cell of twice the area, eV": 0.03, "higher_forms_without_the_electronic_search": {"HSE06": [{"eV_higher": 0.15, "net_spin_moment_mu_B": 0, "new_bonds_angstrom": {"Ge2–O243": 1.84, "Ge7–O243": 1.8, "O112–Al183": 2.03, "O166–Al183": 1.96}, "broken_bonds_angstrom": {"Ge7–O109": 2.3, "O137–Al183": 2.98}}], "r²SCAN": [{"eV_higher": 0.08, "net_spin_moment_mu_B": 0, "new_bonds_angstrom": {"Ge2–O243": 1.84, "Ge7–O243": 1.8, "O112–Al183": 2.03, "O166–Al183": 1.95}, "broken_bonds_angstrom": {"Ge7–O109": 2.32, "O137–Al183": 2.98}}, {"eV_higher": 0.16, "net_spin_moment_mu_B": 0, "new_bonds_angstrom": {"Ge2–O243": 1.81, "Ge7–O243": 1.82}, "broken_bonds_angstrom": {"Ge2–O108": 2.64}}, {"eV_higher": 0.19, "net_spin_moment_mu_B": 0, "new_bonds_angstrom": {"Ge2–O243": 1.91, "Ge7–O243": 1.96, "Ge15–O181": 1.98, "O112–Al183": 1.88, "Al239–O243": 1.92}, "broken_bonds_angstrom": {"Ge15–Ge23": 3.2}}]}}], "to_add_to_HSE06's_formation_energies_eV": {"with O from amorphous Al₂O₃ that is in equilibrium with the element Al": 5.0}, "charges_tried_and_not_held": {"HSE06": {"+1": "a hole lay in the stack's own filled states, wholly or in part", "−1": "a hole lay in the stack's own filled states, wholly or in part"}, "r²SCAN": {"+1": "a hole lay in the stack's own filled states, wholly or in part", "−1": "a hole lay in the stack's own filled states, wholly or in part"}}, "agreement_of_the_functionals": {"formation_energies_of_one_sign": "2 of 2"}, "run_times": ["r²SCAN relaxation in our DFT code, 8 runs (242 to 243 atoms): 102 to 344 s each on 16 vCPUs (AMD EPYC, Intel Xeon, Intel Xeon 6975P-C).", "search of the defect's forms with the learned potential PET-MAD, 2 runs (243 atoms): 341 to 363 s each on 16 vCPUs (Intel Xeon).", "r²SCAN single point with a search for lower states in our DFT code (242 atoms): 150 s on 16 vCPUs (AMD EPYC).", "r²SCAN rough single points on the proposed forms in our DFT code, 8 runs (243 atoms): 108 to 226 s each on 16 vCPUs (AMD EPYC, AMD EPYC 9755, Intel Xeon).", "r²SCAN relaxation in our DFT code, 9 runs (242 to 243 atoms): 12 to 20 s each on one H100.", "relaxations with a learned potential, and not DFT, 4 runs (243 atoms): 5 to 16 s each on one shared H100.", "r²SCAN single point with a search for lower states in our DFT code, 2 runs (243 atoms): 13 s each on one H100.", "HSE06 relaxation in our DFT code (242 atoms): 231 s on 32 vCPUs (AMD EPYC).", "HSE06 single point with a search for lower states in our DFT code, 3 runs (242 to 243 atoms): 45 to 51 s each on one H100.", "HSE06 relaxation in our DFT code, 9 runs (243 to 485 atoms): 17 to 57 s each on one H100.", "HISS single point with a search for lower states in our DFT code, 2 runs (243 atoms): 60 to 82 s each on one H100.", "HISS single point with a search for lower states in our DFT code (242 atoms): 83 s on one H200.", "TASK single point with a search for lower states in our DFT code, 2 runs (243 atoms): 14 to 16 s each on one H100.", "TASK single point with a search for lower states in our DFT code (242 atoms): 160 s on 16 vCPUs (AMD EPYC)."]}